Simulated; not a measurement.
{"formula": "SrSn2S4", "space_group": "Pnma", "property": "Mössbauer parameters", "of": {"nucleus": "119Sn"}, "method": {"name": "r²SCAN+rVV10", "program": "dft", "known_error": "In our tests its isomer shifts missed 27 measured ones by 0.12 mm/s on average, and its splittings were typically a quarter off, and too large for tin(II)."}, "notes": ["The parameters are for atoms at rest. Velocities are for the γ ray of 23.87 keV. The splitting has the sign of eQVzz, for the excited level's tabulated quadrupole moment Q of −132 mb (Stone, IAEA, INDC(NDS)-0833, 2021). A site's number counts its element's sites in the structure's order.", "The isomer shift is against CaSnO₃ or SnO₂, from the density at the nucleus by a straight line that is fitted to the measured shifts of 27 sites. How well it ranks similar crystals hasn't been tested.", "Spin–orbit coupling is left out, which can move the gradients at and beside Sn. In our tests it moved some heavy elements' by next to nothing, and Bi's in Bi₂Se₃ by over half.", "The remaining notes are on the crystal's structure and ground state.", "The gap in r²SCAN+rVV10 is typically 20 to 30% too narrow, by our tests."], "values": {"sites": {"Sn1": {"isomer_shift_mm_per_s": 4.11, "quadrupole_splitting_mm_per_s": 0.34, "Vzz_1e21_V_per_m2": -3.78, "asymmetry": 0.77, "Vzz_axis": "at 35° to its shortest bond (to S)"}, "Sn2": {"isomer_shift_mm_per_s": 1.27, "quadrupole_splitting_mm_per_s": 0.32, "Vzz_1e21_V_per_m2": -3.79, "asymmetry": 0.44, "Vzz_axis": "along c (towards a neighbouring S)"}}, "mean_isomer_shift_mm_per_s": 2.69}, "structure": {"cell": {"a": 14.498, "b": 8.43, "c": 6.68}, "sites": [["Sr", "4c", 0.2281, 0.25, 0.4845], ["Sn", "4a", 0, 0, 0], ["Sn", "4c", 0.41, 0.25, 0.9112], ["S", "4c", 0.0621, 0.25, 0.7359], ["S", "4c", 0.4101, 0.25, 0.267], ["S", "8d", 0.1644, 0.5283, 0.2504]], "relaxed_in": "r²SCAN+rVV10", "starting_structure": "a calculated one from the Alexandria database"}, "ground_state": {"method": "r²SCAN+rVV10", "program": "dft", "energy_above_hull_meV_per_atom": 83, "magnetic_order": "none"}, "notes_on_the_results": {"notes": ["By Löwdin's projections, Sn1's valence shell holds 1.94 s and 1.51 p electrons, of which the p orbital along the axis of Vzz holds 0.52 electrons, and the two across it 0.50 each on average; Sn2's valence shell holds 1.14 s and 1.95 p electrons, of which the p orbital along the axis of Vzz holds 0.67 electrons, and the two across it 0.64 each on average. These counts move charge from anions to cations, so they compare only between sites with like neighbours, and to about 0.03 electron. In our tests an imbalance of under 0.2 electron followed the gradient poorly. In a few test crystals an s electron was worth about +3.6 mm/s of shift, and a p electron −0.4."]}, "run_times": {"this_property": ["r²SCAN+rVV10 single point with electric field gradients (28 atoms, 48 k-points): 12 s on 16 vCPUs (AMD EPYC).", "r²SCAN+rVV10 single point (28 atoms, 48 k-points): 25 s on 16 vCPUs (AMD EPYC).", "Together these used 9.9 vCPU-minutes."]}}